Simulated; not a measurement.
{"formula": "Cs3Ag2NpBr9", "space_group": "P-3m1", "property": "band gap", "method": {"name": "HSE06, without phonons or spin–orbit coupling", "program": "dft", "known_error": "We have no test on such magnets, and in our tests on four magnetic dioxides of actinides HSE06 missed the measured gap by 0.3 eV on average."}, "notes": ["Whether the gap is direct is judged in the zone of the magnetic cell, which is twice as large as the crystal's primitive cell and folds its bands.", "Spin–orbit coupling, which is left out, splits a partly filled f shell, and may change this gap markedly.", "The remaining notes are on the crystal's structure and ground state.", "A partly filled 5f shell has several states in r²SCAN, and a calculation can end in one that is up to 0.1 eV per atom above the lowest, with another gap and another ranking of the magnetic orders.", "The ground state's moments on neptunium are the spins alone, without the orbital moments that spin–orbit coupling brings. The real moments on neptunium, and their order, may be quite different, or they may vanish.", "r²SCAN puts the filled 5f levels of neptunium too high and the empty ones too low, so the real gap may be much wider than r²SCAN's, as it was by 1.5 to 2 eV in our tests of three dioxides.", "r²SCAN+rVV10 can choose the wrong magnetic order, or give one to a crystal that really has none."], "caution": "The crystal's structure or ground state is in some doubt; see the notes after the results.", "values": {"band_gap_eV": 1.25, "gap_type": "indirect", "least_direct_gap_eV": 1.32, "band_gap_with_spin_orbit_eV": null}, "structure": {"cell": {"a": 7.878, "c": 9.705}, "sites": [["Cs", "1a", 0, 0, 0], ["Cs", "2d", "1/3", "2/3", 0.297], ["Ag", "2d", "1/3", "2/3", 0.8507], ["Np", "1b", 0, 0, 0.5], ["Br", "3e", 0.5, 0, 0], ["Br", "6i", 0.1666, 0.8334, 0.6626]], "relaxed_in": "r²SCAN+rVV10", "starting_structure": "a calculated one from the Alexandria database"}, "ground_state": {"method": "r²SCAN+rVV10", "program": "dft", "energy_above_hull_meV_per_atom": 29, "band_gap_eV": 0.5, "band_gap_with_spin_orbit_eV": 0.43, "magnetic_order": "antiferromagnetic"}, "notes_on_the_results": {"notes": ["HSE06 with spin–orbit coupling isn't set up here for magnets. The change that the coupling makes in r²SCAN+rVV10 would leave a gap of 1.18 eV, but what it does to this partly filled shell there needn't hold in HSE06.", "The remaining notes are on the crystal's structure and ground state.", "The ground state's band edges weren't searched for again with spin–orbit coupling, so its gap with that may be too wide."]}, "run_times": {"this_property": ["HSE06 single point with band energies, 2 runs (30 atoms, 9 k-points, bands at 7 k-points, spin-polarised): 15 to 26 min each on 32 vCPUs.", "PBEsol+U single point, with its SCF unconverged (30 atoms, 4 k-points, spin-polarised): 4.3 min on 4 vCPUs (Intel Xeon).", "PBEsol+U single point, 2 runs (30 atoms, 4 k-points, spin-polarised): 1.9 to 16 min each on 4 vCPUs (Intel Xeon).", "PBEsol+U search for the lowest filling of the orbitals (30 atoms, 4 k-points, spin-polarised, light settings): 9.2 min on 4 vCPUs (Intel Xeon).", "Together these used 24 vCPU-hours."]}}